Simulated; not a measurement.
{"guest": "P", "face": "NiSi(111)", "about": "P in place of Si, from the face inwards. That bears on whether it gathers at the face of a growing film of NiSi, or is buried in it. The face was cut from the crystal with a = 5.16, b = 3.36, c = 5.60 Å, with Ni and Si outermost.", "method": "Plane-wave PAW DFT in VASP 6.6.1, with its usual datasets at 450 eV. rev-vdW-DF2 made the structures, from the proposals of the learned potential PET-MAD. RPBE, BEEF-vdW and r²SCAN+rVV10 are single points on those, with all lengths scaled to each one's own lattice. The face is an ideal one, in a small cell with no other defect, and energies are electronic unless they say otherwise. The slab is Ni36Si40, 10.7 Å thick with its lowest 26 atoms held, in a cell of 0.77 nm² by 24.3 Å. Its k-mesh is 2×3 shifted for structures and 4×5 shifted for energies, which are extrapolated from a Gaussian smearing of 0.2 eV, and have a dipole correction. The slab's runs have no spin, and each state was tested for a magnet from one start in rev-vdW-DF2. As the clean slab relaxed, an atom moved by 0.33 Å from the ideal cut. Against rev-vdW-DF2's, lengths are +1.0% in RPBE, +0.5% in BEEF-vdW, -0.8% in r²SCAN+rVV10. The guest is counted from PH3 less 3/2 H2, in the gas, and the atom that it replaces from solid Si, which needn't be in equilibrium with this compound.", "search": "One Si atom was replaced in each of 4 of its planes. At each site, PET-MAD relaxed 32 starts up to 1.5 Å off the site, and DFT the lowest one or two that stayed within 2.4 Å of it and left the other atoms on theirs. Any structure in which whole planes of the film had slid was set aside, even if lower, since these values are for the unfaulted film. The guest may be lower between the atoms, on top of the face, or where a neighbour has filled the site, none of which is sought here, and nor is any barrier.", "known_errors": ["Our check against measurements, mostly quoted ones, had only lone atoms in pure metals, with no halogen and only two on a lattice site. It added the interstitials' zero-point energies. For the deepest H's energy against the enthalpy of solution in the bulk, in 14 cases (H), rev-vdW-DF2 was off by a mean 0.11 eV (24% of their mean size), and by 21% in the changes between them, which met our mark. The first figure is 42% in RPBE, 52% in BEEF-vdW and 23% in r²SCAN+rVV10. For the face's state against the deepest, beside the enthalpy of segregation, in 15 cases (C, S, Si and H), rev-vdW-DF2 was off by a mean 0.29 eV (23% of their mean size), and by 56% in the changes between them, which missed our mark. The first figure is 25% in RPBE, 25% in BEEF-vdW and 30% in r²SCAN+rVV10. Those on a lattice site were off by 0.70 eV (50%) and 0.75 eV (79%), against measurements that we had marked beforehand as weak.", "In random samples, the differences between a case's states and tops moved by a mean 0.01 eV (1% of their mean size) and at most 0.10 eV, in 174 cases, with two more k-points each way in rev-vdW-DF2. Lone atoms' formation energies then moved by a mean 0.01 eV (1% of their mean size) and at most 0.14 eV, in 171 cases. The Bader charges' grid wasn't tested.", "Our DFT code, a second code with its own datasets, differed on the energies between states and tops by a mean 0.02 eV (1% of their mean size) and at most 0.14 eV, in 122 cases, and in r²SCAN+rVV10 by a mean 0.02 eV (1% of their mean size) and at most 0.15 eV, in 122 cases. It didn't repeat the formation energies.", "On lattice sites, a larger slab moved those differences in rev-vdW-DF2 by a mean 0.11 eV (13% of their mean size) and at most 0.53 eV, in 18 cases, and the formation energies by a mean 0.09 eV (5% of their mean size) and at most 0.59 eV, in 20 cases.", "Between the atoms, a larger slab moved those differences in rev-vdW-DF2 by a mean 0.08 eV (4% of their mean size) and at most 0.37 eV, in 9 cases, and the formation energies by a mean 0.05 eV (4% of their mean size) and at most 0.20 eV, in 9 cases.", "With three times the starts, on the same potential, 1 of 119 states and 1 of 15 tops were new or over 0.05 eV lower."], "sites": [{"site_under_the_outermost_atoms_Å": 0.0, "the_guest_lies": "in the site", "formation_energy_eV": {"rev-vdW-DF2": -0.77, "RPBE": -0.35, "BEEF-vdW": -0.67, "r²SCAN+rVV10": -0.72, "range": "0.42 eV, 67% of their mean size", "signs": "agree"}, "energy_over_that_at_4.9_Å_eV": {"rev-vdW-DF2": -0.61, "RPBE": -0.68, "BEEF-vdW": -0.68, "r²SCAN+rVV10": -0.68, "range": "0.07 eV, 11% of their mean size", "signs": "agree"}, "in_rev-vdW-DF2": {"move_off_the_site_Å": 0.09, "height_over_the_clean_face's_outermost_atoms_Å": 0.09, "nearest_neighbours_Å": {"Ni": [2.25, 2.3, 2.36, 2.38], "Si": [2.51]}, "bader_charge_e": -0.26, "largest_move_of_a_film_atom_Å": 0.07, "it_and_its_neighbours_Å": "P 0.00 0.00 0.09; Ni 0.92 -1.96 -0.53; Ni -2.26 0.25 -0.29; Ni -0.40 1.57 -1.63; Ni 1.88 0.23 -1.36; Si -1.42 -1.94 -0.63"}}, {"site_under_the_outermost_atoms_Å": 0.3, "the_guest_lies": "in the site", "formation_energy_eV": {"rev-vdW-DF2": -0.59, "RPBE": -0.15, "BEEF-vdW": -0.47, "r²SCAN+rVV10": -0.51, "range": "0.44 eV, 102% of their mean size", "signs": "agree"}, "energy_over_that_at_4.9_Å_eV": {"rev-vdW-DF2": -0.43, "RPBE": -0.48, "BEEF-vdW": -0.48, "r²SCAN+rVV10": -0.47, "range": "0.05 eV, 11% of their mean size", "signs": "agree"}, "in_rev-vdW-DF2": {"move_off_the_site_Å": 0.05, "height_over_the_clean_face's_outermost_atoms_Å": -0.26, "nearest_neighbours_Å": {"Ni": [2.19, 2.24, 2.37, 2.39], "Si": [2.6]}, "bader_charge_e": -0.28, "largest_move_of_a_film_atom_Å": 0.06, "it_and_its_neighbours_Å": "P 0.00 0.00 -0.26; Ni 0.08 2.17 -0.54; Ni 2.15 0.64 -0.29; Ni -0.75 -1.76 -1.65; Ni 0.19 0.49 -2.59; Si -2.47 -0.84 -0.27"}}, {"site_under_the_outermost_atoms_Å": 2.5, "the_guest_lies": "in the site", "formation_energy_eV": {"rev-vdW-DF2": -0.21, "RPBE": 0.28, "BEEF-vdW": -0.04, "r²SCAN+rVV10": -0.1, "range": "0.49 eV, 311% of their mean size", "signs": "differ"}, "energy_over_that_at_4.9_Å_eV": {"rev-vdW-DF2": -0.05, "RPBE": -0.05, "BEEF-vdW": -0.06, "r²SCAN+rVV10": -0.06, "range": "0.01 eV, of values near zero", "signs": "agree"}, "in_rev-vdW-DF2": {"move_off_the_site_Å": 0.04, "height_over_the_clean_face's_outermost_atoms_Å": -2.5, "nearest_neighbours_Å": {"Ni": [2.18, 2.23, 2.29, 2.31, 2.34, 2.38]}, "bader_charge_e": -0.21, "largest_move_of_a_film_atom_Å": 0.1, "it_and_its_neighbours_Å": "P 0.00 0.00 -2.50; Ni -0.35 0.30 -0.37; Ni 1.67 0.15 -3.97; Ni -2.28 0.17 -2.62; Ni 0.73 -2.13 -3.02; Ni -0.62 1.50 -4.18; Ni 1.52 1.65 -1.72"}}, {"site_under_the_outermost_atoms_Å": 4.9, "the_guest_lies": "in the site", "formation_energy_eV": {"rev-vdW-DF2": -0.16, "RPBE": 0.33, "BEEF-vdW": 0.01, "r²SCAN+rVV10": -0.04, "range": "0.49 eV, 363% of their mean size", "signs": "differ"}, "in_rev-vdW-DF2": {"move_off_the_site_Å": 0.04, "height_over_the_clean_face's_outermost_atoms_Å": -4.96, "nearest_neighbours_Å": {"Ni": [2.22, 2.26, 2.3, 2.32, 2.34, 2.37], "Si": [2.71, 2.71]}, "bader_charge_e": -0.23, "largest_move_of_a_film_atom_Å": 0.08, "it_and_its_neighbours_Å": "P 0.00 0.00 -4.96; Ni 1.67 0.12 -6.42; Ni -0.17 0.30 -2.72; Ni -2.29 0.13 -5.13; Ni 0.74 -2.14 -5.48; Ni -0.62 1.47 -6.67; Ni 1.54 1.64 -4.21; Si 0.63 -1.91 -3.14; Si -1.59 -2.05 -5.73"}}], "run_times": ["rev-vdW-DF2 single points on a crystal at several volumes in VASP, 2 runs (2 to 8 atoms): 395 to 1,259 s each on 16 vCPUs (AMD EPYC).", "RPBE single points on a crystal at several volumes in VASP, 2 runs (2 to 8 atoms): 23 to 200 s each on 16 vCPUs (AMD EPYC).", "BEEF-vdW single points on a crystal at several volumes in VASP, 2 runs (2 to 8 atoms): 395 to 592 s each on 16 vCPUs (AMD EPYC).", "r²SCAN+rVV10 single points on a crystal at several volumes in VASP, 2 runs (2 to 8 atoms): 367 to 719 s each on 16 vCPUs (AMD EPYC).", "a search with the learned potential PET-MAD, 5 runs (76 atoms): 56 to 90 s each on 16 vCPUs (AMD EPYC, Intel Xeon).", "rev-vdW-DF2 relaxation of a slab in VASP, with the learned potential PET-MAD choosing the steps, 6 runs (76 atoms): 503 to 1,045 s each on 16 vCPUs (AMD EPYC, Intel Xeon).", "rev-vdW-DF2 single point on a slab in VASP, with Bader's charges by critic2, 5 runs (76 atoms): 675 to 998 s each on 16 vCPUs (AMD EPYC).", "RPBE, BEEF-vdW and r²SCAN+rVV10 single points on a slab in VASP, 5 runs (76 atoms): 3,671 to 5,062 s each on 16 vCPUs (AMD EPYC).", "rev-vdW-DF2 test for spin in VASP, 5 runs (76 atoms): 1,139 to 6,417 s each on 16 vCPUs (AMD EPYC, Intel Xeon).", "rev-vdW-DF2 relaxation of a molecule, and its single points in four functionals, in VASP, 2 runs (2 to 4 atoms): 132 to 197 s each on 16 vCPUs (AMD EPYC)."]}